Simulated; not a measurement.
{"formula": "Sr7Hf(BO3)6", "space_group": "R-3", "property": "core-level binding energy in X-ray photoemission", "of": {"line": "O 1s"}, "method": {"name": "HSE06 without the valence electrons' spin–orbit coupling, with a core electron taken out of one atom in a supercell of 64 atoms, and the valence electrons relaxed (ΔSCF)", "program": "dft", "known_error": "In our tests without moments, this calculation in HSE06 missed 25 measured lines of B to Ti by 0.45 eV on average, mostly on the low side."}, "notes": ["The hole leaves the supercell charged. The DFT code adds 0.73 eV for its periodic images, with the electrons' permittivity of 3.0 that it gives in r²SCAN.", "Counted from the valence band's top, an energy tells as much of that top as of the atom's charge, and a spectrum that is counted from the Fermi level would lie higher.", "The sites of O are numbered as the structure lists them, and a value without a site is the mean over its atoms.", "The energies are the calculation's own, with no measured line to set their scale. In the supercell, the DFT code's search for a lower state of the electrons was off. Satellites, vibrations and surfaces are left out.", "The remaining notes are on the crystal's structure and ground state.", "The gap in r²SCAN is typically 20 to 30% too narrow, by our tests."], "structure": {"cell": {"a": 12.497, "c": 9.413}, "sites": [["Sr", "3a", 0, 0, 0], ["Sr", "18f", 0.0406, 0.4628, 0.316], ["Hf", "3b", 0, 0, 0.5], ["B", "18f", 0.0553, 0.1988, 0.2429], ["O", "18f", 0.0067, 0.7428, 0.7992], ["O", "18f", 0.0399, 0.1561, 0.3844], ["O", "18f", 0.0475, 0.8669, 0.1581]], "relaxed_in": "r²SCAN", "starting_structure": "a calculated one from the Materials Cloud three-dimensional crystals database, as copied in the data set Massive Atomic Diversity"}, "values": {"binding_energy_from_the_valence_band_top_eV": 527.27, "binding_energy_from_the_valence_band_top_by_site_eV": {"O1": 527.04, "O2": 527.73, "O3": 527.05}, "counted_from": "the valence band's top"}, "ground_state": {"method": "r²SCAN", "program": "dft", "energy_above_hull_meV_per_atom": 0, "magnetic_order": "none"}, "notes_on_the_results": {"notes": ["The same calculation in plain r²SCAN gives a mean of 528.80 eV. Part of that difference is the core's own, and alike in all of the element's crystals."]}, "run_times": {"this_property": ["HSE06 single point (32 atoms, 18 k-points): 26 s on 16 vCPUs (AMD EPYC).", "r²SCAN DFPT permittivity and Born charges with their ground state (32 atoms, 3×3×3 k-mesh, further k-points of its own for the field's response): 23 s on 16 vCPUs (AMD EPYC).", "pydefect, image-charge correction: 2 s on 4 vCPUs (AMD EPYC).", "HSE06 ΔSCF core-level binding energy from a ground state and a spin-polarised core-hole run, 3 runs (64 atoms, 9 k-points): 18 to 20 min each on 32 vCPUs (AMD EPYC), summing to 57 min.", "r²SCAN single point (32 atoms, 18 k-points): 14 s on 4 vCPUs (AMD EPYC).", "r²SCAN ΔSCF core-level binding energy from a ground state and a spin-polarised core-hole run, 3 runs (64 atoms, 9 k-points): 90 s to 1.7 min each on 16 vCPUs (AMD EPYC), summing to 4.7 min.", "Together these used 32 vCPU-hours."]}}